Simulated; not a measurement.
{"material": "A free film of wurtzite (P6₃mc) ZnO with (0001) faces, 4 layers of cations thick, in a 2×2 cell, at its crystal's own lattice, with 2 × (F⁻ added on the polarisation's positive face and H⁺ added on its negative one) in the cell", "series": ["A free film of wurtzite (P6₃mc) ZnO with (0001) faces, 4 layers of cations thick, in a 2×2 cell, at its crystal's own lattice. What changes is what cancels the polarisation's bound charge.", "A free film of wurtzite (P6₃mc) ZnO with (0001) faces, in a 2×2 cell, at its crystal's own lattice, with 2 × (F⁻ added on the polarisation's positive face and H⁺ added on its negative one) in the cell. What changes is the thickness."], "method": "Plane-wave PAW DFT in VASP 6.6.1, with static nuclei and a 600 eV cutoff, on a neutral periodic film of Zn16O16F2H2 with 14 Å of vacuum and a dipole correction. It was cut from the crystal's r²SCAN+rVV10 structure (indexed on a cell of 3.231, 3.231 and 5.200 Å at 90.0°, 90.0° and 120.0°), with a face of 6.461 × 6.461 Å at 60.0°. Energies are on a 3×3 k-mesh. Levels are on a 3×3 one with Γ, which can miss a band's edge, and so are HSE06's energies, as differences from r²SCAN+rVV10's. One-shot HSE06 is HSE06's energy and levels on r²SCAN+rVV10's orbitals, without self-consistency. There is no vibrational energy, substrate or electrode. The learned potential PET-MAD, with an electrostatic term of ours, relaxed 798 arrangements of a face on 1 cut of the crystal, with the inside held, and then 12 whole films. With its steps, r²SCAN+rVV10 relaxed 1 structure. No larger cell was searched, and no other phase unless the film fell into it. Its cations were cut only as they can be in the face's smallest cell. Every atom was free, with no symmetry. The other functionals' values are single points on that structure and on its crystal's. By our own marks, a film keeps its phase if at most a twentieth of its middle layers' bonds break, as few are new, and as vectors they lie within 0.28 Å of the crystal's on average. A bond that moves by over 1.2 Å counts as broken.", "known_errors": ["We have no measured energy for this sort of ending.", "The crystals' ionisation energies in HSE06, one-shot or self-consistent, against 9 from photoemission on oxides and GaN: 7% off on average (our mark is 10%), and 3 are too large in size; the changes between them are 71% off (mark 50%), and 24 of 27 go the right way. This missed our marks.", "A search with twice the effort, from another seed, found a lower form, by over 0.02 J/m², in 3 of 34 films with an ending or moved ions that keep their phase. The largest gain was 0.09 J/m², or 8% of their mean surface energy.", "The records give the forms so found, but a film with no such start may have missed as much.", "With hydrogen on the faces, the levels depend on which of several nearly tied arrangements is lowest. In 33 of our first 94 watered films with several forms, those within 0.1 eV of each other differed by over 0.5 eV in the vacuum's step, and by up to 1.9 eV, or 30% of an ionisation energy.", "In PBEsol, Quantum ESPRESSO's energies for each area differ from VASP's by 1.1% on average, in 82 of our bare films.", "On average over the 27 of our bare ZnO films that had both, one-shot HSE06 differs from self-consistent HSE06 by 0.4% in the energy for each area, +0.32 eV (+5.0%) in the ionisation energy and +0.09 eV (+3.4%) in the gap."], "doubts": ["Some of these results are doubtful; see the notes after them."], "thickness_at_the_crystal's_density_nm": 1.04, "r²SCAN+rVV10_phase": "Of the 48 bonds that its middle has as cut, it has broken 0, and it has made 0 new. As vectors they lie 0.12 Å from the crystal's. The coordination there is 4.0. So it keeps its phase.", "energies": {"about": "The film's energy over that of its crystal and the gases, for the area of its two faces, so it's their mean. The cell takes up 2 HF, as free molecules at 0 K.", "surface_energy_J_per_m2": {"r²SCAN+rVV10": 0.453, "r²SCAN": 0.317, "PBEsol": 0.325, "LDA": 0.366, "one-shot HSE06": 0.268, "spread_as_percent_of_the_main_value": 41}, "the_compound's_usual_phase": "wurtzite (P6₃mc)", "the_film's_energy_over_that_phase's_crystal_and_the_gases_meV_per_cation": {"r²SCAN+rVV10": 127.7, "r²SCAN": 89.5, "PBEsol": 91.7, "LDA": 103.3, "one-shot HSE06": 75.7}, "energy_of_the_change_from_the_bare_film_eV": {"for": "each pair of charges", "r²SCAN+rVV10": -2.156, "r²SCAN": -2.134, "PBEsol": -1.832, "LDA": -1.7, "one-shot HSE06": -2.019, "methods_agree_on_the_sign": "yes"}}, "r²SCAN+rVV10_stress": {"about": "The film's stress beyond its crystal's, as the mean of its two faces. It's positive where a face would shrink, and x is along the cell's first axis.", "surface_stress_N_per_m": {"xx": 0.91, "yy": 0.81, "xy": 0.08}}, "r²SCAN+rVV10_polarisation": {"the_crystal's_bound_charge_by_formal_charges": "1.92 e on each face of the cell (85 μC/cm²), positive on the top", "opposite_charge_of_the_moved_ions_e": 2, "cations'_mean_shift_against_the_anions_along_x_y_and_the_normal_A": {"in_the_crystal": [0.0, 0.0, 0.624], "in_the_film's_middle": [-0.001, -0.003, 0.643]}, "about_that_shift": "The film's is the crystal's, plus the mean change in each middle cation's offset from the centre of the 5 anions that are its nearest in the unstrained crystal.", "that_shift_in_the_middle_along_the_crystal's_as_percent_of_it": 103}, "levels_eV": {"the_top's_vacuum_over_the_bottom's": {"r²SCAN+rVV10": 1.87, "r²SCAN": 1.87, "PBEsol": 1.94, "LDA": 2.0}, "about_the_edges": "Against the vacuum beside each face. The film's own edges are its last filled and first empty levels, wherever in the film they lie. The crystal's edges are those of the bulk, placed by the mean potential at the middle layers' cations, so they leave out surface states and confinement.", "the_film's_own_edges": {"r²SCAN+rVV10": {"top": {"ionisation_energy": 6.84, "electron_affinity": 5.23}, "bottom": {"ionisation_energy": 4.97, "electron_affinity": 3.36}, "gap": 1.62}, "one-shot HSE06": {"top": {"ionisation_energy": 7.91, "electron_affinity": 4.93}, "bottom": {"ionisation_energy": 6.04, "electron_affinity": 3.06}, "gap": 2.97}}, "the_crystal's_edges": {"r²SCAN+rVV10": {"top": {"ionisation_energy": 6.83, "electron_affinity": 5.64}, "bottom": {"ionisation_energy": 4.96, "electron_affinity": 3.77}, "gap": 1.18}, "one-shot HSE06": {"top": {"ionisation_energy": 7.89, "electron_affinity": 5.31}, "bottom": {"ionisation_energy": 6.02, "electron_affinity": 3.44}, "gap": 2.58}}}, "r²SCAN+rVV10_structure": {"about": "Coordinations are Hoppe's effective ones, with their weighted bond lengths. An anion's charge is Bader's, with its hydrogens'. A face's anions are those down to 1.2 Å under its outer layer of cations.", "space_group_within_0.05_A": "P1", "its_cut_leaves_two_like_faces": false, "the_crystal": {"coordination": 4.0, "bond_A": 1.969, "bader_charge_e": 1.27, "anions": ["8 O on 4 cations at 1.97 Å, -1.27 e"]}, "layers_of_cations_from_the_top": {"coordination": [4.3, 4.0, 4.0, 3.8], "bond_A": [2.02, 1.975, 1.972, 1.956], "bader_charge_e": [1.32, 1.27, 1.27, 1.26]}, "spacings_between_them_A": [2.603, 2.604, 2.615], "their_changes_from_the_crystal's_percent": [0.1, 0.2, 0.6], "each_face's_anions_and_any_foreign_ones_inside": {"top": ["2 F on 3 cations at 2.15 Å, -0.77 e", "4 O on 4 cations at 1.98 Å, -1.25 e"], "bottom": ["2 O on 3 cations at 1.89 Å, -1.25 e", "2 OH on 3 cations at 2.05 Å, -0.65 e"]}, "cell_A": [[6.461, 0.0, 0.0], [3.231, 5.596, 0.0], [0.0, 0.0, 24.6]], "fractional_positions": {"F": "0.4811 0.5341 0.7162; 0.9810 0.5337 0.7161", "Zn": "0.8179 0.3601 0.6718; 0.3179 0.3601 0.6717; 0.3392 0.8180 0.6618; 0.8391 0.8177 0.6616; 0.6659 0.1661 0.5664; 0.1653 0.1654 0.5662; 0.1658 0.6670 0.5556; 0.6645 0.6664 0.5555; 0.3329 0.3265 0.4568; 0.8351 0.3294 0.4559; 0.8284 0.8349 0.4544; 0.3311 0.8378 0.4531; 0.1776 0.6757 0.3510; 0.6766 0.1799 0.3494; 0.6564 0.6546 0.3479; 0.1538 0.1578 0.3466", "O": "0.6678 0.1606 0.6481; 0.1677 0.1605 0.6479; 0.1621 0.6724 0.6341; 0.6618 0.6721 0.6340; 0.3360 0.3252 0.5367; 0.8357 0.3250 0.5362; 0.8278 0.8415 0.5337; 0.3276 0.8417 0.5329; 0.1654 0.6619 0.4297; 0.6675 0.6633 0.4292; 0.6629 0.1673 0.4281; 0.1640 0.1700 0.4277; 0.8333 0.8336 0.3242; 0.3342 0.8340 0.3240; 0.3328 0.3342 0.3229; 0.8336 0.3361 0.3215", "H": "0.8364 0.8328 0.2850; 0.3338 0.3391 0.2838"}}, "notes_on_the_results": {"doubts": ["The bare film leaves this phase, so the energy of the change from it includes that, and is only rough. "]}, "run_times": ["a crystal's r²SCAN+rVV10 relaxation in VASP, with steps from PET-MAD (4 atoms): 283 s on 8 vCPUs (AMD EPYC).", "a search of the faces with the learned potential PET-MAD, 5 runs (8 to 36 atoms): 57 to 170 s each on 16 vCPUs (AMD EPYC, Intel Xeon).", "a film's r²SCAN+rVV10 relaxation in VASP, with steps from PET-MAD (36 atoms): 657 s on 16 vCPUs (AMD EPYC).", "relaxations with the learned potential PET-MAD, 2 runs (8 to 36 atoms): 24 to 26 s each on 8 vCPUs (AMD EPYC, Intel Xeon).", "a film's single points in VASP, in r²SCAN+rVV10, r²SCAN, PBEsol and the LDA, with Bader's charges by critic2 (36 atoms): 798 s on 16 vCPUs (AMD EPYC).", "a film's one-shot HSE06 single point in VASP, after one in r²SCAN+rVV10 (36 atoms): 789 s on 16 vCPUs (AMD EPYC).", "a crystal's single points in VASP, in r²SCAN+rVV10, r²SCAN, PBEsol and the LDA, with Bader's charges by critic2 (16 atoms): 358 s on 16 vCPUs (Intel Xeon).", "a crystal's one-shot HSE06 single point in VASP, after one in r²SCAN+rVV10 (16 atoms): 521 s on 16 vCPUs (AMD EPYC).", "a crystal's single points in VASP, in r²SCAN+rVV10, r²SCAN, PBEsol and the LDA, with Bader's charges by critic2, 2 runs (4 atoms): 164 to 258 s each on 8 vCPUs (AMD EPYC).", "a crystal's one-shot HSE06 single point in VASP, after one in r²SCAN+rVV10, 2 runs (4 atoms): 316 to 370 s each on 8 vCPUs (AMD EPYC).", "a film's r²SCAN+rVV10 relaxation in VASP, with steps from PET-MAD, 4 runs (8 atoms): 249 to 1,974 s each on 8 vCPUs (AMD EPYC, Intel Xeon).", "a film's single points in VASP, in r²SCAN+rVV10, r²SCAN, PBEsol and the LDA, with Bader's charges by critic2 (8 atoms): 259 s on 8 vCPUs (Intel Xeon).", "a film's one-shot HSE06 single point in VASP, after one in r²SCAN+rVV10 (8 atoms): 204 s on 8 vCPUs (Intel Xeon).", "a film's HSE06 single point in VASP, after one in r²SCAN+rVV10 (8 atoms): 1,119 s on 16 vCPUs (AMD EPYC).", "a crystal's HSE06 single point in VASP, after one in r²SCAN+rVV10 (4 atoms): 1,230 s on 32 vCPUs (AMD EPYC).", "a molecule's r²SCAN+rVV10 relaxation in VASP, and its single points in the other functionals (2 atoms): 496 s on 16 vCPUs (AMD EPYC)."]}